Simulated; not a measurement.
{"formula": "Eu2BN2I", "space_group": "R-3m", "property": "refractive index and optical absorption", "method": {"name": "r²SCAN by independent particles, moved to HSE06's gap, without excitons, local fields, phonons or spin–orbit coupling", "program": "dft", "known_error": "In our test on PbTe, whose gap spin–orbit coupling nearly closes, this method falsely made it a solar cell of 28% efficiency."}, "notes": ["Spin–orbit coupling, which is left out, may change the gap and this spectrum.", "The onsets share the error of HSE06's gap. In our tests on three rock-salt chalcogenides of divalent europium, HSE06's gap was 1 to 1.5 eV narrower than the measured one, and we have no test on its other compounds.", "The remaining notes are on the crystal's structure and ground state.", "r²SCAN can make the volume of a compound of divalent Eu 5% too small.", "r²SCAN puts europium's filled 4f states too high, so the real gap may be much wider than r²SCAN's.", "The ground state's two gaps alone don't show whether spin–orbit coupling has inverted the bands.", "With spin–orbit coupling a gap in r²SCAN is usually too narrow, unless the bands are inverted, so it needn't be nearer the real one than the gap without.", "r²SCAN can choose the wrong magnetic order, or give one to a crystal that really has none."], "caution": "Some of these results are doubtful; see the notes after them.", "values": {"refractive_index_at_long_wavelengths": 2.21, "electronic_permittivity": 4.89, "refractive_index_at_589_nm": 2.5, "refractive_index_at_589_nm_by_polarisation": {"across c": 2.43, "along c": 2.63}, "birefringence_at_long_wavelengths": 0.097, "birefringence_at_589_nm": 0.201, "abbe_number": null, "onset_of_direct_absorption_at_1_per_μm_eV": 2.19, "onset_above_band_gap_eV": 0.41, "onset_of_direct_absorption_at_10_per_μm_eV": 2.5, "direct_absorption_at_589_nm_per_μm": 0.81, "efficiency_of_an_ideal_solar_cell_0.5_μm_thick_by_direct_absorption_percent": 17.7}, "structure": {"cell": {"a": 4.09, "c": 27.723}, "sites": [["Eu", "6c", 0, 0, 0.2561], ["B", "3a", 0, 0, 0], ["N", "6c", 0, 0, 0.0485], ["I", "3b", 0, 0, 0.5]], "relaxed_in": "r²SCAN", "starting_structure": "a calculated one from the Open Quantum Materials Database"}, "ground_state": {"method": "r²SCAN", "program": "dft", "energy_above_hull_meV_per_atom": 12, "magnetic_order": "ferromagnetic", "kind_of_order_is_decided_in_this_method": false}, "notes_on_the_results": {"notes": ["Spin–orbit coupling takes much of r²SCAN's gap, so this spectrum, which lacks it, may be far from the real one.", "Every transition is moved up by 1.53 eV, which makes the least direct gap 1.91 eV, as in HSE06. The band gap in HSE06 is 1.78 eV, and without phonons nothing is absorbed between the two.", "The transition across r²SCAN's least direct gap, at Γ, is weak: its Kane energy 2|p|²/m is 0.04 eV, as a mean over polarisations (0.07 across c and 0.00 along c). That is summed over the 3 transitions within about 0.03 eV of the lowest. No transition at that point up to 3.0 eV higher has a mean Kane energy of 1 eV.", "Some polarisation reaches 1 per μm at 1.99 eV, and at 2.21 eV all of them do, a spread of 0.21 eV. By axis, it is first reached at 1.99 eV across c and 2.21 eV along c.", "Up to 9 eV, the mean ε₂, smoothed by 0.1 eV, has peaks of 4.1 at 3.2 eV, 1.4 at 4.3 eV, 5.8 at 7.5 eV and 6.9 at 8.6 eV.", "Light of 589 nm lies above the direct gap, so the index there is the real part of a complex one, which we haven't tested and which can change fast with the wavelength. The mean index rises by 0.3245 from 656 to 486 nm, for an Abbe number of 4.6, which doesn't count, since the crystal absorbs at or near those wavelengths.", "Sunlight (AM1.5G) offers 20.3 mA/cm² above the band gap of 1.78 eV, of which a film 500 nm thick on a mirror, with no reflection at its front, absorbs 13.1 by direct transitions. With only the radiative loss of a perfect absorber with that gap, a film's efficiency would be 17.7%. That is as uncertain as the absorption near the edge.", "The shift exceeds the gap that it corrects, so the strength of the absorption near the edge is uncertain. Where that absorption is strong, the index is uncertain too, even at long wavelengths. In a magnet one shift for all transitions is crude, and those within an ion's own shell, which colour many such crystals, are missing. Local fields, which are strong in a molecule or a molecular ion, would lower the index most along its bonds, and can halve the birefringence. If p, d or f levels of I form a band edge, spin–orbit coupling mixes them, which can brighten a weak or forbidden transition, though not one that parity forbids, and can shrink the spread between polarisations. r²SCAN misplaces the f levels of Eu, so the transitions from or to them are unreliable.", "The remaining notes are on the crystal's structure and ground state.", "The crystal lies 12 meV per atom above another structure of this formula, one from the Materials Project in space group P2_1/m.", "The magnetic order is undecided, since the lowest states are too close to rank with confidence."]}, "run_times": {"this_property": ["HSE06 single point with band energies (6 atoms, 50 k-points, bands at 3 k-points, spin-polarised): 25 s on 16 vCPUs (Intel Xeon).", "r²SCAN single point with independent-particle optics (6 atoms, 392 k-points, 89 bands, k·p interpolation between the k-points, spin-polarised): 2.1 min on 4 vCPUs (Intel Xeon).", "r²SCAN single point with independent-particle optics (6 atoms, 392 k-points, 1 k-point for the optics, 33 empty bands, spin-polarised): 86 s on 4 vCPUs (Intel Xeon).", "Together these used 21 vCPU-minutes."]}}